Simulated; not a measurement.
{"formula": "ZnTe6O13", "space_group": "R-3", "property": "refractive index and optical absorption", "method": {"name": "r²SCAN by independent particles, moved to HSE06's gap, without excitons, local fields, phonons or spin–orbit coupling", "program": "dft", "known_error": "In our tests on 54 crystals with direct gaps over 1.2 eV, it missed the refractive index measured below the gap by 3% on average, while Abbe numbers were about a quarter too high, and absorption near the edge was often only half the measured."}, "notes": ["If p, d or f levels of Te form a band edge, spin–orbit coupling mixes them, which can brighten a weak or forbidden transition, though not one that parity forbids.", "Coordinates of k are in the reciprocal axes of the conventional cell.", "The remaining notes are on the crystal's structure and ground state.", "The gap in r²SCAN is typically 20 to 30% too narrow, by our tests."], "caution": "Some of these results are doubtful; see the notes after them.", "values": {"refractive_index_at_long_wavelengths": 2.19, "electronic_permittivity": 4.8, "refractive_index_at_589_nm": 2.27, "refractive_index_at_589_nm_by_polarisation": {"across c": 2.3, "along c": 2.2}, "birefringence_at_long_wavelengths": 0.077, "birefringence_at_589_nm": 0.097, "abbe_number": 21, "onset_of_direct_absorption_at_1_per_μm_eV": 4.33, "onset_above_band_gap_eV": 0.06, "onset_of_direct_absorption_at_10_per_μm_eV": 4.4, "direct_absorption_at_589_nm_per_μm": 0, "efficiency_of_an_ideal_solar_cell_0.5_μm_thick_by_direct_absorption_percent": 0.0}, "structure": {"cell": {"a": 10.197, "c": 19.157}, "sites": [["Zn", "6c", 0, 0, 0.2419], ["Te", "18f", 0.0624, 0.2329, 0.9088], ["Te", "18f", 0.0826, 0.2377, 0.4041], ["O", "6c", 0, 0, 0.4124], ["O", "18f", -0.0009, 0.7478, 0.4476], ["O", "18f", 0.0521, 0.1946, 0.813], ["O", "18f", 0.0548, 0.183, 0.0704], ["O", "18f", 0.0894, 0.8854, 0.3072]], "relaxed_in": "r²SCAN", "starting_structure": "a measured one from the Crystallography Open Database"}, "ground_state": {"method": "r²SCAN", "program": "dft", "energy_above_hull_meV_per_atom": 8, "magnetic_order": "none"}, "notes_on_the_results": {"notes": ["Every transition is moved up by 0.77 eV, which makes the least direct gap 4.33 eV, as in HSE06. The band gap in HSE06 is 4.26 eV, and without phonons nothing is absorbed between the two.", "The transition across r²SCAN's least direct gap, at a point near k = (0.57, −0.3, 0.57), is weak: its Kane energy 2|p|²/m is 0.25 eV, as a mean over polarisations (0.28 across c and 0.18 along c). The first transition at that point whose mean Kane energy is 1 eV or more lies 0.49 eV higher. But absorption is strong just above that gap, so the transition across the least direct gap doesn't describe the edge.", "Up to 11 eV, the mean ε₂, smoothed, has a peak of 6.6 at 6.2 eV.", "Spin–orbit coupling, which is left out, narrows the least direct gap by 0.10 eV, and may move the onsets by as much.", "The onsets share the error of HSE06's gap. In our tests on crystals other than halides to which it gave 4 to 6 eV, HSE06 missed 14 measured band gaps by 0.4 eV on average, nearly always too narrow, and 28 edges of absorption by as much, either way."]}, "run_times": {"this_property": ["HSE06 single point with band energies (40 atoms, 16 k-points, bands at 4 k-points): 92 s on 16 vCPUs (AMD EPYC).", "r²SCAN single point with independent-particle optics, 2 runs (40 atoms, 50 k-points): 26 s (1 k-point for the optics, 70 empty bands) and 16 min (122 empty bands) on 16 vCPUs (AMD EPYC).", "Together these used 4.7 vCPU-hours."]}}